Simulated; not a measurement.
{"formula": "HgIn2Te4", "space_group": "I-42m", "property": "the elastic constants, and the bulk, shear and Young's moduli", "method": {"name": "small strains, starting from the crystal as relaxed in PBE", "program": "our DFT code", "run_in": "PBE", "as_run": ["Our DFT code strained the relaxed crystal, in PBE."], "in_general": "The cell is strained slightly along each independent direction, its atoms are relaxed, and the elastic constants are read from the stresses, in the ground state's own method and magnetic order. The moduli are Hill's means for a dense polycrystal at 0 K. They say how a perfect crystal gives at first, and nothing of when it yields or breaks. Our DFT code, VASP or ABINIT gives the forces and stresses, and our own scripts fit the constants to them. Outside our DFT code they also relax the atoms, and they correct VASP's stress for its cutoff.", "caveats": ["Two orderings of Hg and In have been reported. This is the one in I-42m, and the one in I-4 is calculated apart."]}, "notes": ["Our DFT code strained the relaxed crystal, in PBE."], "structure": {"cell": {"a": 6.32, "c": 12.949}, "sites": [["Hg", "2a", 0, 0, 0], ["In", "4d", 0, 0.5, 0.25], ["Te", "8i", 0.2781, 0.2781, 0.1142]], "relaxed_in": "PBE", "starting_structure": "a guess, made by ordering Hg and In as in a defect stannite, in the cell of an entry of the Crystallography Open Database"}, "values": {"bulk_modulus_in_GPa": 22, "shear_modulus_in_GPa": 12, "Young's_modulus_in_GPa": 31}, "notes_on_the_results": {"notes": ["Elastic constants in GPa (atoms relaxed under strains of about 1%, x along a and y in the plane of a and b): C₁₁ = 33.2, C₁₂ = 20.5, C₁₃ = 14.8, C₃₃ = 30.1, C₄₄ = 14.8, C₆₆ = 21.4.", "A polycrystal, by Hill's mean: bulk modulus 21.7 GPa, shear modulus 12.2 GPa, Young's modulus 30.9 GPa, Poisson's ratio 0.26."]}, "run_times": {"this_calculation": ["Our DFT code, PBE relaxation in a fixed cell for the elastic constants, 4 runs (7 atoms, 11×11×11 k-mesh): from 48 s (5 steps) to 2.2 min (4 steps) on 16 vCPUs, summing to 5.6 min."]}}